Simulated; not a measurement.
{"formula": "Y3AgGa12", "space_group": "P4/mmm", "property": "orbital make-up of the electronic states", "method": {"name": "r²SCAN, with Löwdin's projections of the states", "program": "our DFT code", "known_error": "In our tests on 61 crystals, our DFT code and VASP agreed within 0.05 eV on a centre and 1 point on a share nine times in ten, but another choice of orbitals often changes a share by 10 to 60% of itself, and typically moves a centre by 0.1 eV, or by 0.3 for an early metal's d and 0.7 for a metal's p."}, "notes": ["Our DFT code projects the states on free atoms' orbitals, made orthogonal by Löwdin's method, and our own script averages over energy, so counts and shares are approximate.", "A shell's centre is the mean energy of the middle 80% of its filled states, over all its element's atoms, and its marks are the means around their 10% and 90% points. Its count includes its share of the bonds, so a formally empty shell has one too.", "Energies are from the Fermi level, and states are counted down to −12 eV, or −17 for Y 4d, Ga 4s and Ga 4p. A shell may have gaps between its marks, so its centre is a mean and needn't be a level. Weight in a distant band can pull a mark far out, and the centre too.", "Densities of states are of both spins, and are converged to about 5%, except beside narrow peaks and in dips. Those at the Fermi level are averaged over about 0.1 eV, so beside a steep edge they take in its tail.", "The rest of the states lies in shells that aren't named, such as most elements' outer s, or in no orbital, as between the atoms. Most metals' empty p shells aren't projected on, so their neighbours' counts and shares take in part of that weight.", "The d shell of Y is wide enough to take in part of the neighbours' states, so its weight in the filled states and at the Fermi level can be too high."], "values": {"filled_shells": {"Y 4d": {"electrons_per_atom": 2.4, "centre_eV": -2.66, "lower_mark_eV": -6.7, "upper_mark_eV": -0.5}, "Ag 4d": {"electrons_per_atom": 9.7, "centre_eV": -5.52, "lower_mark_eV": -6.6, "upper_mark_eV": -3.9}, "Ga 4s": {"electrons_per_atom": 1.1, "centre_eV": -6.01, "lower_mark_eV": -9.6, "upper_mark_eV": -1.8}, "Ga 4p": {"electrons_per_atom": 1.9, "centre_eV": -3.52, "lower_mark_eV": -8.3, "upper_mark_eV": -0.7}}, "states_at_the_fermi_level_per_eV_per_atom": 0.31, "mean_states_per_eV_per_atom_in_ranges_from_the_fermi_level": {"−1.5 to 0 eV": 0.4, "−0.3 to 0 eV": 0.35, "0 to 0.3 eV": 0.31, "0 to 1.5 eV": 0.38}, "shares_at_the_fermi_level_percent": {"Ga 4p": 52, "Y 4d": 24, "Ga 4s": 20, "Ag 4d": 1, "the rest": 4}, "states_at_the_fermi_level_per_eV_per_atom_of_its_element": {"Y 4d": 0.39, "Ag 4d": 0.057, "Ga 4s": 0.08, "Ga 4p": 0.21}}, "structure": {"cell": {"a": 4.194, "c": 17.123}, "sites": [["Y", "1a", 0, 0, 0], ["Y", "2g", 0, 0, 0.2576], ["Ag", "1b", 0, 0, 0.5], ["Ga", "1c", 0.5, 0.5, 0], ["Ga", "1d", 0.5, 0.5, 0.5], ["Ga", "2h", 0.5, 0.5, 0.2367], ["Ga", "4i", 0, 0.5, 0.1275], ["Ga", "4i", 0, 0.5, 0.3881]], "relaxed_in": "r²SCAN", "starting_structure": "a calculated one from the Alexandria database"}, "ground_state": {"method": "r²SCAN", "program": "our DFT code", "energy_above_hull_meV_per_atom": 85, "magnetic_order": "none"}, "notes_on_the_results": {"notes": ["Within 1.5 eV of the Fermi level the density of states, per eV and atom and averaged over about 0.1 eV, is highest (0.53) at +1.35 eV. Within 1.5 eV of the Fermi level it is lowest (0.23) at +0.40 eV."]}, "run_times": {"this_property": ["Our DFT code, r²SCAN single point with density of states (16 atoms, 243 k-points, 1,024-point k-mesh for the density of states): 24 s on 16 vCPUs (AMD EPYC)."]}}